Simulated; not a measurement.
{"formula": "BaPd3O4", "space_group": "Pm-3n", "property": "optical response and colour of a metal", "method": {"name": "r²SCAN", "program": "dft", "known_error": "In our tests on 21 metals, its reflectance near 633 nm missed the measured one by 4 percentage points in the median, but by 19 to 28 in copper, TiN and AuAl₂, and in an earlier test by 38 in VN."}, "notes": ["The spectrum is that of independent particles, without local fields or spin–orbit coupling. The free electrons' damping isn't calculated, but taken as 0.1 eV. The transitions between bands are smeared by 0.1 eV, and their lifetimes, which would smooth peaks and dips, are left out.", "A reflectance is a flat surface's at normal incidence, and the colour is that of its mirror reflection in daylight. They and ε are means over polarisations. The film is free-standing and has that mean ε, and the sunlight is AM1.5G. The sphere is far smaller than the wavelength, and a value for a range is a mean over photon energy. The dip is the lowest clear local minimum from 390 to 750 nm, and its place is only rough."], "caution": "Some of these results are doubtful; see the notes after them.", "structure": {"cell": {"a": 5.974}, "sites": [["Ba", "2a", 0, 0, 0], ["Pd", "6c", 0.25, 0, 0.5], ["O", "8e", 0.25, 0.25, 0.25]], "relaxed_in": "r²SCAN", "starting_structure": "a calculated one from the Alexandria database"}, "values": {"unscreened_plasma_energy_of_free_electrons_eV": null, "lowest_plasmon_eV": null, "interband_onset_eV": null, "reflectance_percent": {"450 nm": 37, "550 nm": 33, "633 nm": 32, "650 nm": 34}, "permittivity_at_633_nm": {"ε1": 2.4, "ε2": 7.2}, "dip_in_reflectance": {"wavelength_nm": 620, "reflectance_percent": 31}, "interband_ε2": {"0.5 eV": 18, "0.75 eV": 11, "1 eV": 20, "1.25 eV": 14, "1.5 eV": 16, "2 eV": 7.4, "3 eV": 6.2, "5 eV": 4.7}, "colour_CIELAB": {"L*": 65, "a*": -1, "b*": -4, "C*": 4}, "sunlight_absorbed_by_an_opaque_piece_percent": 59, "daylight_through_a_10_nm_film_percent": 46, "absorption_of_a_small_sphere_in_water_um2_per_um3": {"400 to 700 nm": 23, "700 to 1350 nm": 6.8}, "mean_interband_ε2_from_800_to_2500_nm": 15}, "ground_state": {"method": "r²SCAN", "program": "dft", "energy_above_hull_meV_per_atom": 46, "magnetic_order": "none"}, "notes_on_the_results": {"notes": ["In this method it is a semimetal, whose few free carriers depend on how the Fermi level is smeared. Their plasma energy comes out about 0.9 eV, which is too rough to count as a value, and the plasmon gets none either.", "Up to 8 eV, the mean ε₂ of the transitions between bands has local peaks of 21 at 1.1 eV, 9.8 at 2.5 eV and 5.7 at 5.2 eV. It is already over 1 at 0.3 eV, the lowest energy that is looked at, so no onset is given.", "Between 0.5 and 5 eV, a small sphere of it in water absorbs with its most prominent peak at 3.08 eV, where its cross-section for each volume is 38 μm² per μm³ and ε is 0.70 + 5.6i. The sphere's plasmon needs ε₁ near −3.5 and a small ε₂.", "The remaining notes are on the crystal's structure and ground state.", "The ground state's bands, in r²SCAN, touch or overlap only slightly, and that functional can close a real gap."]}, "run_times": {"this_property": ["r²SCAN single point with independent-particle optics (16 atoms, 250 k-points, 195 bands, k·p interpolation between the k-points): 1.9 min on 4 vCPUs (Intel Xeon)."]}}